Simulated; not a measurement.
{"formula": "V3MoRu", "space_group": "C2/m", "property": "relaxed structure and formation energy", "method": {"name": "r²SCAN", "program": "dft", "known_error": "On alloys and other crystals with few anions or none in our tests, it missed measured formation enthalpies by 0.05 eV per atom and volumes by 1.5% on average. Its competing phases and elements may have used any of our builds. Put on one zero, their energies agreed within 0.13 meV per atom in nine of ten, but about one magnetic run in fifty ended in another state."}, "notes": ["A learned potential took the relaxation's first steps, and DFT finished it. No distortion of lower symmetry was looked for, except any that an order of spins or orbitals brings, so the crystal may be unstable against one.", "The hull is built from a list of measured and predicted phases of these elements, in the same method. Most of those were relaxed by a learned potential and then loosely by DFT, which in a few left the potential's cell as it was.", "In our tests the cohesive energies of 22 transition metals missed by 0.4 eV per atom on average, and a compound carries its elements' errors in proportion.", "The states at the Fermi level are averaged over about 0.1 eV.", "A label such as V1 counts that element's sites, in the structure's order.", "The formation energy is relative to bcc V, bcc Mo and hcp Ru.", "Our list of phases has no other structure of this formula, so none was compared."], "structure": {"cell": {"a": 12.459, "b": 4.252, "c": 5.204, "beta": 97.96}, "sites": [["V", "4i", 0.0021, 0, 0.2484], ["V", "4i", 0.1985, 0, 0.6503], ["V", "4i", 0.3997, 0, 0.0497], ["Mo", "4i", 0.3992, 0, 0.5509], ["Ru", "4i", 0.1997, 0, 0.1444]], "relaxed_in": "r²SCAN", "before_relaxation": {"source": "a guess, made by putting other elements into another crystal's structure, and relaxing or resizing it with learned potentials", "space_group": "C2/m", "cell": {"a": 12.476, "b": 4.253, "c": 5.211, "beta": 98.02}, "sites": [["V", "4i", 0.0018, 0, 0.2486], ["V", "4i", 0.1983, 0, 0.6507], ["V", "4i", 0.4001, 0, 0.0506], ["Mo", "4i", 0.3993, 0, 0.5504], ["Ru", "4i", 0.2, 0, 0.144]]}}, "values": {"formation_energy_eV_per_atom": -0.299, "energy_above_hull_meV_per_atom": 0, "cohesive_energy_eV_per_atom": 5.49, "band_gap_eV": 0.0, "states_at_fermi_level_per_eV_per_atom": 0.55, "unenhanced_sommerfeld_coefficient_mJ_per_K2_per_mol_of_atoms": 1.29, "density_g_per_cm3": 8.51, "volume_Å3_per_atom": 13.65, "magnetic_order": "none", "dimensions_of_bonding": 3, "is_polar": false, "nearest_neighbours_Å": {"V–Ru": 2.57, "V–V": 2.58, "V–Mo": 2.59}, "neighbours": {"V1": "8 V (5 at 2.58 to 2.63 and 3 at 2.99 Å), 2 Ru at 2.59 and 3.01 Å and 4 Mo (2 at 2.60 and 2 at 3.03 Å)", "V2": "4 Ru (1 at 2.57, 2 at 2.63 and 1 at 2.64 Å), 3 Mo (2 at 2.60 and 1 at 2.62 Å) and 7 V (1 at 2.62 and 6 at 2.99 to 3.03 Å)", "V3": "3 Ru (2 at 2.59 and 1 at 2.61 Å), 3 Mo (1 at 2.59, 1 at 2.61 and 1 at 3.03 Å) and 8 V (3 at 2.62 and 5 at 2.99 to 3.03 Å)", "Mo": "10 V (7 at 2.59 to 2.62 and 3 at 3.03 Å), 1 Mo at 2.64 Å and 3 Ru (2 at 3.02 and 1 at 3.03 Å)", "Ru": "9 V (8 at 2.57 to 2.64 and 1 at 3.01 Å), 2 Ru at 2.98 Å and 3 Mo (2 at 3.02 and 1 at 3.03 Å)"}, "lowest_mixture_of_other_formulas": [{"formula": "V4Mo3Ru", "space_group": "P4/mmm", "share_of_atoms": 0.533, "formation_energy_eV_per_atom": -0.238, "structure_is_by_analogy": true}, {"formula": "V5Ru2", "space_group": "C2/m", "share_of_atoms": 0.467, "formation_energy_eV_per_atom": -0.361, "structure_is_by_analogy": true}], "energy_above_that_mixture_meV_per_atom": -4}, "notes_on_the_results": {"notes": ["The relaxed crystal is itself among the listed phases, one built by analogy with a form of V₃WMo.", "No lower state came from starting with parallel or opposed spins."]}, "run_times": {"relaxation_and_ground_state": ["The learned potential PET-OMat, first guess at the structure, which DFT may not use (10 atoms): 13 s on 4 vCPUs (AMD EPYC).", "r²SCAN single point, 3 runs (10 atoms): from 16 s (270 k-points, light settings) to 20 s (240 k-points, light settings) on 4 vCPUs (AMD EPYC), summing to 55 s.", "r²SCAN single point, 15 runs: from 9 s (10 atoms, 240 k-points, spin-polarised, light settings) to 20 s (20 atoms, 135 k-points, spin-polarised, light settings) on 16 vCPUs (AMD EPYC), summing to 3.5 min.", "r²SCAN relaxation (10 atoms, 288 k-points, 6 steps): 14 s on 16 vCPUs (AMD EPYC).", "r²SCAN single point with band energies (10 atoms, 384 k-points, bands at 418 k-points): 16 s on 16 vCPUs (AMD EPYC).", "Together these used 68 vCPU-minutes."]}}